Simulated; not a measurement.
{"formula": "C36H24N6O8S4Zn2", "space_group": "P-1", "property": "Bader charges", "method": {"name": "r²SCAN+rVV10, with Bader's analysis of the density", "program": "our DFT code", "known_error": "In our tests on over 100 crystals, our DFT code's and VASP's mean charges of an element differed by 0.01 e in the median, and by about 0.3 e at most, in perchlorates, where our DFT code's match a calculation with all the electrons."}, "notes": ["Sites are numbered by element in the order of the structure's list, and are given only where an element's atoms differ by 0.05 e or more.", "A Bader charge is not an oxidation state: in a salt it's usually smaller, and in an alloy it also counts how the atoms share the space.", "Our own script averages the atoms' charges, and gives any maximum of the density on a bond between two like atoms of a non-metal or metalloid to those atoms.", "The remaining notes are on the crystal's structure and ground state.", "The gap in r²SCAN+rVV10 is typically 20 to 30% too narrow, by our tests."], "structure": {"cell": {"a": 7.982, "b": 10.317, "c": 12.02, "alpha": 68.58, "beta": 76.69, "gamma": 82.31}, "sites": [["N", "2i", -0.0031, 0.4027, 0.2179], ["N", "2i", 0.275, 0.964, 0.8079], ["N", "2i", 0.3251, 0.6217, 0.5181], ["H", "2i", 0.0296, 0.1557, 0.4517], ["H", "2i", 0.0461, 0.7519, 0.0225], ["H", "2i", 0.0591, 0.8689, 0.3207], ["H", "2i", 0.0615, 0.0776, 0.8647], ["H", "2i", 0.1755, 0.027, 0.4131], ["H", "2i", 0.1391, 0.3761, 0.4708], ["H", "2i", 0.1849, 0.5487, 0.2592], ["H", "2i", 0.2382, 0.3022, 0.2184], ["H", "2i", 0.2811, 0.5972, 0.9559], ["H", "2i", 0.3714, 0.8899, 0.5501], ["H", "2i", 0.4194, 0.804, 0.3864], ["H", "2i", 0.4781, 0.8513, 0.7396], ["Zn", "2i", 0.3867, 0.9515, 0.9465], ["C", "2i", 0.0339, 0.7088, 0.9552], ["C", "2i", 0.0601, 0.0678, 0.6889], ["C", "2i", 0.076, 0.0463, 0.4857], ["C", "2i", 0.1152, 0.2623, 0.0938], ["C", "2i", 0.1425, 0.5698, 0.8312], ["C", "2i", 0.1265, 0.0391, 0.7923], ["C", "2i", 0.1479, 1.0172, 0.5974], ["C", "2i", 0.1236, 0.3218, 0.1791], ["C", "2i", 0.1648, 0.6228, 0.9183], ["C", "2i", 0.2004, 0.4725, 0.4485], ["C", "2i", 0.2268, 0.568, 0.331], ["C", "2i", 0.2526, 0.5046, 0.5385], ["C", "2i", 0.2599, 0.1697, 0.0575], ["C", "2i", 0.2999, 0.9356, 0.6163], ["C", "2i", 0.3087, 0.6895, 0.3068], ["C", "2i", 0.3595, 0.9126, 0.7216], ["C", "2i", 0.355, 0.7102, 0.4037], ["C", "2i", 0.3516, 0.7951, 0.1825], ["O", "2i", 0.2267, 0.0931, 0.0048], ["O", "2i", 0.2829, 0.7911, 0.0989], ["O", "2i", 0.4033, 0.1738, 0.0832], ["O", "2i", 0.4556, 0.884, 0.1687], ["S", "2i", 0.2179, 0.3784, 0.6879], ["S", "2i", 0.3149, 0.46, 0.7868]], "relaxed_in": "r²SCAN+rVV10", "starting_structure": "a measured one from the Crystallography Open Database"}, "values": {"mean_charges_e": {"N": -1.31, "H": 0.08, "Zn": 1.38, "C": 0.36, "O": -1.26, "S": 0.1}, "charges_of_unlike_sites_e": {"N1": -1.3, "N2": -1.35, "N3": -1.29, "H1": 0.04, "H2": 0.12, "H3": 0.07, "H4": 0.13, "H5": 0.02, "H6": 0.06, "H7": 0.12, "H8": 0.06, "H9": 0.08, "H10": 0.07, "H11": 0.07, "H12": 0.1, "C1": -0.02, "C2": -0.03, "C3": 0.03, "C4": -0.01, "C5": 0.46, "C6": 0.55, "C7": -0.02, "C8": 0.57, "C9": -0.01, "C10": -0.01, "C11": -0.02, "C12": 0.47, "C13": 1.73, "C14": -0.02, "C15": -0.03, "C16": 0.53, "C17": 0.57, "C18": 1.72}, "mean_basin_volumes_Å3": {"N": 15.5, "H": 6.9, "Zn": 9.4, "C": 9.5, "O": 15.9, "S": 25.1}}, "ground_state": {"method": "r²SCAN+rVV10", "program": "our DFT code", "energy_above_hull_meV_per_atom": 241, "magnetic_order": "none"}, "notes_on_the_results": {"notes": ["The basins leave out 5% of the cell, where the density is under 0.001 electrons per bohr³.", "The remaining notes are on the crystal's structure and ground state.", "Its volume ends 8% smaller than in the measured structure from which it began. The calculation leaves out thermal and zero-point expansion."]}, "run_times": {"this_property": ["Our DFT code, r²SCAN+rVV10 single point with Bader charges (80 atoms, 45 k-points): 63 s on 16 vCPUs (AMD EPYC)."]}}